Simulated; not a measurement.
{"formula": "Ir3Zn", "space_group": "C2/m", "property": "relaxed structure and formation energy", "method": {"name": "r²SCAN", "program": "dft", "known_error": "On alloys and other crystals with few anions or none in our tests, it missed measured formation enthalpies by 0.05 eV per atom and volumes by 1.5% on average. Its competing phases and elements may have used any of our builds. Put on one zero, their energies agreed within 0.13 meV per atom in nine of ten, but about one magnetic run in fifty ended in another state."}, "notes": ["A learned potential took the relaxation's first steps, and DFT finished it. No distortion of lower symmetry was looked for, except any that an order of spins or orbitals brings, so the crystal may be unstable against one.", "The values with spin–orbit coupling rest on a further run, with no atom moved. All the others leave it out.", "The hull is built from a list of measured and predicted phases of these elements, in the same method. Most of those were relaxed by a learned potential and then loosely by DFT, which in a few left the potential's cell as it was.", "In our tests the cohesive energies of 22 transition metals missed by 0.4 eV per atom on average, and a compound carries its elements' errors in proportion.", "The states at the Fermi level are averaged over about 0.1 eV.", "A label such as Ir1 counts that element's sites, in the structure's order.", "The formation energy is relative to fcc Ir and hcp Zn."], "structure": {"cell": {"a": 8.931, "b": 2.736, "c": 4.662, "beta": 99.48}, "sites": [["Ir", "2a", 0, 0, 0], ["Ir", "4i", 0.2545, 0, 0.7534], ["Zn", "2d", 0, 0.5, 0.5]], "relaxed_in": "r²SCAN", "before_relaxation": {"source": "a calculated one from the Alexandria database", "space_group": "C2/m", "cell": {"a": 9.012, "b": 2.76, "c": 4.705, "beta": 99.36}, "sites": [["Ir", "2a", 0, 0, 0], ["Ir", "4i", 0.2553, 0, 0.754], ["Zn", "2d", 0, 0.5, 0.5]]}}, "values": {"formation_energy_eV_per_atom": -0.088, "energy_above_hull_meV_per_atom": 34, "cohesive_energy_eV_per_atom": 5.8, "band_gap_eV": 0.0, "states_at_fermi_level_per_eV_per_atom": 0.69, "unenhanced_sommerfeld_coefficient_mJ_per_K2_per_mol_of_atoms": 1.62, "density_g_per_cm3": 18.98, "volume_Å3_per_atom": 14.04, "magnetic_order": "none", "formation_energy_with_spin_orbit_eV_per_atom": -0.087, "band_gap_with_spin_orbit_eV": 0.0, "states_at_fermi_level_with_spin_orbit_per_eV_per_atom": 0.72, "dimensions_of_bonding": 3, "is_polar": false, "nearest_neighbours_Å": {"Ir–Zn": 2.66, "Ir–Ir": 2.68}, "neighbours": {"Ir1": "8 Ir (4 at 2.68, 2 at 2.71 and 2 at 2.74 Å) and 4 Zn at 2.70 Å [cuboctahedron]", "Ir2": "3 Zn (1 at 2.66 and 2 at 2.75 Å) and 9 Ir at 2.68 to 2.74 Å [cuboctahedron]", "Zn": "10 Ir (2 at 2.66, 4 at 2.70 and 4 at 2.75 Å) and 2 Zn at 2.74 Å [cuboctahedron]"}, "lowest_mixture_of_other_formulas": [{"formula": "IrZn", "space_group": "C2/m", "share_of_atoms": 0.5, "formation_energy_eV_per_atom": -0.24, "structure_is_from": "OQMD"}, {"formula": "Ir", "share_of_atoms": 0.5}], "energy_above_that_mixture_meV_per_atom": 32}, "notes_on_the_results": {"notes": ["The crystal lies 34 meV per atom above another structure of this formula, one from OQMD in space group Imm2. That structure has a formation energy of −0.122 eV per atom and 14.0 Å³ per atom, and is listed with 4 atoms in its primitive cell. On its own mesh of k-points, that structure's gap is zero in r²SCAN.", "No lower state came from starting with parallel or opposed spins."]}, "run_times": {"relaxation_and_ground_state": ["The learned potential PET-MAD, first guess at the structure, which DFT may not use (4 atoms): 9 s on 4 vCPUs (AMD EPYC).", "r²SCAN single point, 11 runs: from 5 s (4 atoms, 160 k-points, spin-polarised) to 17 s (8 atoms, 320 k-points, spin-polarised, light settings) on 4 vCPUs, summing to 1.8 min.", "r²SCAN relaxation, 2 runs (4 atoms, 6 steps): 6 s (756 k-points) and 27 s (3,960 k-points) on 16 vCPUs.", "r²SCAN single point with band energies (4 atoms, 900 k-points, bands at 914 k-points): 7 s on 16 vCPUs (Intel Xeon).", "r²SCAN single point with density of states (4 atoms, 3,072 k-points): 22 s on 16 vCPUs (AMD EPYC).", "r²SCAN+SOC single point with density of states (4 atoms, 3,072 k-points): 29 s on 16 vCPUs (Intel Xeon).", "Together these used 32 vCPU-minutes."]}}